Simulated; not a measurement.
{"formula": "Sn4GeS5", "space_group": "I4", "property": "large polarons", "method": {"name": "r²SCAN, by Fröhlich's model and Feynman's solution of it, from the band masses, the Born charges and the vibrations at Γ", "program": "dft", "known_error": "In our tests on six simple semiconductors and halides, the electrons' coupling lay within 20% of the value that follows from measurements in five (listed by Devreese, arXiv:cond-mat/0004497) and was half of it in CuCl (whose measured phonon we took from memory), and holes, edges of d or f bands and compounds of Pb, Bi or Po weren't tested."}, "notes": ["The values leave out spin–orbit coupling."], "caution": "Some of these results are doubtful; see the notes after them.", "structure": {"cell": {"a": 9.12, "c": 5.817}, "sites": [["Sn", "8c", 0.1066, 0.2988, 0], ["Ge", "2a", 0, 0, 0.4872], ["S", "2a", 0, 0, 0.0646], ["S", "8c", 0.104, 0.2838, 0.5368]], "relaxed_in": "r²SCAN", "starting_structure": "a calculated one from the Alexandria database"}, "values": {"electron_frohlich_coupling": null, "electron_polaron_binding_meV": null, "electron_polaron_mass_m_e": null, "hole_frohlich_coupling": null, "hole_polaron_binding_meV": null, "hole_polaron_mass_m_e": null, "mean_longitudinal_polar_phonon_meV": null}, "ground_state": {"method": "r²SCAN", "program": "dft", "energy_above_hull_meV_per_atom": 113, "magnetic_order": "none"}, "notes_on_the_results": {"notes": ["A vibration at Γ is imaginary, at 56i cm⁻¹, so the crystal would distort. That vibration's kinetic energy is 61% S, 27% Ge and 12% Sn. The model can't be solved with that vibration. ε∞, which doesn't depend on the vibrations, is 22.88.", "The remaining notes are on the crystal's structure and ground state.", "At its size, the gap in r²SCAN is typically 20 to 40% too narrow, by our tests, and can be under half the real one."]}, "run_times": {"this_property": ["r²SCAN DFPT Γ-point phonons, permittivity and Born charges with their ground state (10 atoms, 160 k-points, 8×8×8 k-mesh for the density and further k-points of its own for the field's response): 88 s on 16 vCPUs (AMD EPYC).", "r²SCAN single point with band energies, 2 runs (10 atoms, 96 k-points): 11 s (bands at 189 k-points) and 12 s (bands at 393 k-points) on 16 vCPUs (AMD EPYC).", "r²SCAN single point with band energies, 2 runs (10 atoms, 96 k-points): 9 s (bands at 1 k-point) and 12 s (bands at 13 k-points) on 4 vCPUs (Intel Xeon).", "Together these used 31 vCPU-minutes."]}}